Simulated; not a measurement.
{"material": "amorphous Ge₄₀S₆₀", "family": "infrared chalcogenide glasses", "design": {"base": "S", "second": "Ge", "second_percent": 40, "third": null, "third_percent": 0, "fourth": null, "fourth_percent": 0}, "nominal_atomic_percent": {"Ge": 40.0, "S": 60.0}, "method": "One cell of this glass, which learned potentials quenched from the melt and DFT then relaxed. One cell's values scatter about the glass's. The melts were cooled under a load, which was chosen to bring six trial glasses near their measured densities. So fast a quench leaves more disorder than a real glass has, and the composition may really crystallise or unmix. VASP then calculated the cells in r²SCAN+rVV10 at one k-point, without spin. A cell counts as relaxed if no force is over 0.15 eV/Å. A learned potential proposes how the ions follow a strain or a field, and directions in which it slides are pinned. That can leave one cell's modulus a fifth too high. The moduli are Voigt's averages, an upper bound. Neighbours are counted within 0.4 Å of the sum of their covalent radii but not across four-membered rings, and their means are over the atoms. The mean bond length averages each kind of bond's median. The formation energy is from the elements' crystals and molecules, whose runs had their own cutoff and k-meshes, with no correction. The electrons' responses are plain r²SCAN's. The spectrum is of independent electrons on a finer mesh, with the empty bands raised by HSE06's shift. Tauc's line is fitted where α is 100,000 to 400,000 per cm. The index is at 1550 nm, from that spectrum alone. The index leaves out the defects' absorption, below the Tauc gap or under 0.25 eV in r²SCAN. A nearly gapless cell's index can be a fifth from the others'.", "check_against_measurements": {"summary": "Against measurements on chalcogenide films and glasses, this method's mean error, and its root-mean-square error in a change, were: density 3% low and 4% (32 cases, and 1 with no value); Young's modulus 14% low and 20% (32 cases); index 7% high and 11% (18 cases); dielectric constant κ 4% high and 24% (8 cases, and 2 with no value); Tauc gap 22% low and 29% (27 cases). Over amorphous materials of all sorts, they were 1% high and 2% for 50 bond lengths, and 1% high and 13% for 53 coordination numbers. Between like materials the Tauc gap did no better than predicting no change. There were too few cases to judge dielectric constant κ. No formation energy or thermal conductivity was compared.", "properties": {"density": {"bar": "met", "least_change_taken_as_resolved": "10%"}, "Young's modulus": {"bar": "missed, with an error in a change of 20%, against a bar of 13% and 44% for predicting no change", "least_change_taken_as_resolved": "22%"}, "refractive index": {"bar": "missed, with an error in a change of 11%, against a bar of 3.5% and 22% for predicting no change", "least_change_taken_as_resolved": "13%"}, "mean bond length": {"bar": "missed, with an error in a change of 2.7% among films, against a bar of 2% and 22% for predicting no change", "least_change_taken_as_resolved": "4%"}, "mean coordination number": {"bar": "missed, with an error in a change of 13% (15% among films), against a bar of 10% and 69% for predicting no change", "least_change_taken_as_resolved": "17%"}}, "failed": {"Tauc gap, between like materials": "an error in a change of 29%, against a bar of 9% and 24% for predicting no change"}}, "atoms_in_the_cell": {"Ge": 40, "S": 60}, "density_g_per_cm3": 3.125, "youngs_modulus_gpa": 24.346, "mean_coordination": 2.78, "mean_bond_length_angstrom": 2.273, "formation_energy_ev_per_atom": -0.248, "static_dielectric_constant": 9.095, "refractive_index": 2.414, "tauc_gap_ev": 1.781, "bulk_modulus_gpa": 17.791, "shear_modulus_gpa": 9.57, "electronic_dielectric_constant": 5.756, "hse06_gap_between_levels_at_gamma_ev": 1.564, "failures": [], "structure_from_the_learned_potential": {"cubic_cell_side_angstrom": 13.674, "positions_angstrom": {"Ge": [[0.134, 10.439, 12.896], [5.879, 3.805, 3.059], [7.651, 8.319, 8.844], [5.307, 12.474, 10.196], [11.515, 11.241, 5.559], [2.031, 0.958, 6.205], [10.128, 12.826, 4.127], [5.051, 0.153, 0.936], [8.434, 11.402, 10.589], [4.586, 7.381, 8.179], [8.644, 11.874, 2.242], [1.921, 11.138, 10.375], [11.407, 13.423, 1.0], [10.656, 5.819, 13.443], [0.035, 0.342, 12.326], [7.895, 1.279, 10.585], [13.435, 11.961, 1.116], [3.78, 1.323, 4.268], [7.902, 7.879, 13.622], [6.006, 4.028, 12.474], [13.646, 3.491, 7.67], [2.466, 2.678, 1.167], [8.411, 2.282, 5.264], [8.648, 8.216, 11.233], [6.28, 6.043, 0.302], [0.187, 7.402, 3.424], [9.654, 5.489, 5.851], [3.059, 5.574, 13.122], [1.666, 8.241, 6.474], [8.97, 4.475, 11.236], [6.064, 4.53, 6.383], [4.373, 10.383, 6.596], [0.186, 7.201, 13.521], [13.073, 0.135, 7.409], [2.704, 1.225, 9.751], [5.255, 11.79, 3.32], [9.89, 8.666, 4.163], [12.563, 6.203, 7.437], [7.456, 9.689, 1.743], [13.022, 9.902, 4.021]], "S": [[13.618, 0.682, 5.355], [8.776, 0.122, 5.651], [13.449, 5.133, 9.179], [13.105, 4.732, 5.865], [11.757, 12.055, 7.669], [2.427, 4.979, 1.467], [9.778, 7.36, 1.022], [2.085, 2.954, 7.381], [2.196, 10.43, 6.111], [6.977, 1.925, 12.543], [13.148, 8.312, 7.022], [4.846, 5.143, 8.109], [4.931, 2.53, 1.435], [0.938, 1.911, 11.111], [1.252, 8.235, 1.472], [3.869, 3.861, 11.872], [6.803, 13.293, 2.622], [5.232, 10.067, 1.926], [9.931, 9.733, 6.1], [0.566, 11.554, 3.095], [7.931, 10.667, 8.602], [12.507, 8.652, 12.481], [7.726, 8.627, 3.685], [12.241, 1.91, 8.417], [3.379, 13.001, 11.24], [2.185, 7.164, 4.653], [10.353, 6.307, 7.799], [2.413, 7.649, 8.484], [4.558, 7.208, 13.183], [4.174, 11.253, 8.671], [6.966, 5.207, 10.78], [9.472, 13.385, 10.663], [1.448, 6.404, 11.872], [13.219, 12.039, 11.257], [7.907, 2.903, 3.187], [9.323, 2.846, 9.778], [2.226, 10.01, 12.41], [1.947, 2.358, 3.414], [3.502, 13.003, 2.701], [1.273, 13.427, 0.391], [7.508, 6.043, 5.648], [10.293, 3.362, 5.688], [11.111, 0.803, 2.958], [10.679, 6.559, 4.189], [9.442, 3.954, 13.359], [9.436, 12.622, 0.323], [4.531, 4.145, 4.805], [6.246, 0.575, 9.2], [10.333, 6.38, 11.188], [1.524, 13.335, 8.153], [6.515, 11.529, 11.795], [11.134, 9.794, 2.666], [12.674, 5.376, 0.483], [11.858, 1.294, 13.133], [5.3, 8.392, 6.303], [5.666, 11.826, 5.504], [6.914, 2.562, 6.887], [5.558, 8.258, 9.913], [6.004, 5.925, 2.492], [9.876, 10.072, 11.643]]}}, "structure_relaxed_by_dft": {"cubic_cell_side_angstrom": 13.69, "positions_angstrom": {"Ge": [[0.115, 10.486, 12.939], [5.876, 3.785, 3.063], [7.668, 8.405, 8.819], [5.33, 12.508, 10.213], [11.549, 11.221, 5.569], [1.989, 0.888, 6.188], [10.147, 12.832, 4.122], [5.054, 0.097, 0.909], [8.467, 11.453, 10.602], [4.61, 7.418, 8.215], [8.673, 11.891, 2.224], [1.93, 11.115, 10.441], [11.408, 13.489, 0.977], [10.68, 5.854, 13.45], [0.053, 0.364, 12.328], [7.923, 1.327, 10.608], [13.423, 12.005, 1.134], [3.766, 1.284, 4.227], [7.911, 7.895, 13.593], [6.029, 4.07, 12.441], [13.658, 3.462, 7.674], [2.433, 2.679, 1.181], [8.382, 2.239, 5.29], [8.652, 8.265, 11.22], [6.304, 6.04, 0.272], [0.234, 7.359, 3.485], [9.669, 5.454, 5.866], [3.054, 5.586, 13.165], [1.673, 8.233, 6.508], [8.992, 4.537, 11.22], [6.058, 4.534, 6.391], [4.379, 10.404, 6.61], [0.186, 7.246, 13.573], [13.034, 0.106, 7.428], [2.691, 1.166, 9.706], [5.251, 11.773, 3.294], [9.925, 8.634, 4.179], [12.579, 6.182, 7.436], [7.496, 9.689, 1.728], [13.092, 9.872, 4.038]], "S": [[13.559, 0.637, 5.362], [8.817, 0.092, 5.694], [13.48, 5.114, 9.183], [13.109, 4.703, 5.861], [11.669, 12.074, 7.682], [2.447, 4.988, 1.507], [9.809, 7.425, 0.982], [2.076, 2.911, 7.339], [2.198, 10.429, 6.104], [7.003, 1.98, 12.578], [13.16, 8.303, 7.037], [4.813, 5.168, 8.104], [4.923, 2.51, 1.454], [0.962, 1.918, 11.089], [1.241, 8.274, 1.525], [3.871, 3.876, 11.903], [6.795, 13.283, 2.611], [5.262, 10.04, 1.912], [9.961, 9.694, 6.126], [0.54, 11.614, 3.124], [8.0, 10.747, 8.591], [12.543, 8.677, 12.475], [7.755, 8.625, 3.678], [12.238, 1.906, 8.441], [3.398, 13.023, 11.271], [2.245, 7.137, 4.716], [10.362, 6.296, 7.815], [2.432, 7.707, 8.534], [4.555, 7.219, 13.22], [4.151, 11.397, 8.636], [6.972, 5.243, 10.735], [9.499, 13.448, 10.707], [1.434, 6.422, 11.917], [13.244, 12.067, 11.264], [7.899, 2.846, 3.202], [9.336, 2.892, 9.762], [2.23, 10.059, 12.527], [1.904, 2.302, 3.429], [3.499, 12.967, 2.631], [1.277, 13.473, 0.39], [7.523, 6.026, 5.64], [10.268, 3.314, 5.75], [11.071, 0.832, 2.943], [10.718, 6.519, 4.204], [9.434, 4.005, 13.356], [9.451, 12.658, 0.296], [4.521, 4.165, 4.801], [6.282, 0.593, 9.22], [10.378, 6.41, 11.187], [1.448, 13.278, 8.165], [6.534, 11.535, 11.801], [11.184, 9.757, 2.693], [12.684, 5.417, 0.533], [11.882, 1.337, 13.109], [5.36, 8.424, 6.347], [5.644, 11.85, 5.481], [6.85, 2.53, 6.886], [5.585, 8.341, 9.935], [6.118, 5.891, 2.471], [9.88, 10.119, 11.687]]}}, "run_times": ["melt and quench on a learned NEP in LAMMPS, and an anneal on PET-MAD-S 1.6, 6 runs (100 atoms): 980 to 1,193 s each on 4 vCPUs (AMD EPYC).", "r²SCAN+rVV10 relaxation in VASP, 6 runs (100 atoms): 338 to 1,505 s each on 16 vCPUs (AMD EPYC, Intel Xeon).", "r²SCAN response to a field in VASP, 4 runs (100 atoms): 1,315 to 2,049 s each on 16 vCPUs (AMD EPYC, Intel Xeon).", "r²SCAN+rVV10 force constants in VASP, 4 runs (100 atoms): 537 to 907 s each on 16 vCPUs (AMD EPYC, Intel Xeon).", "r²SCAN+rVV10 elastic constants in VASP, 5 runs (100 atoms): 734 to 1,054 s each on 16 vCPUs (AMD EPYC, Intel Xeon).", "HSE06 levels in VASP, 4 runs (100 atoms): 111 to 272 s each on 16 vCPUs (AMD EPYC).", "r²SCAN optical spectrum in VASP, 4 runs (100 atoms): 460 to 781 s each on 16 vCPUs (AMD EPYC, Intel Xeon).", "r²SCAN+rVV10 elastic constants in VASP, with no result: 1,300 s on 16 vCPUs (AMD EPYC)."]}